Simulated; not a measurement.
{"formula": "Zr3TaSe8", "space_group": "R-3m", "property": "orbital make-up of the electronic states", "method": {"name": "r²SCAN+rVV10, with Löwdin's projections of the states", "program": "our DFT code", "known_error": "In our tests on 61 crystals, our DFT code and VASP agreed within 0.05 eV on a centre and 1 point on a share nine times in ten, but another choice of orbitals often changes a share by 10 to 60% of itself, and typically moves a centre by 0.1 eV, or by 0.3 for an early metal's d and 0.7 for a metal's p."}, "notes": ["Our DFT code projects the states on free atoms' orbitals, made orthogonal by Löwdin's method, and our own script averages over energy, so counts and shares are approximate.", "A shell's centre is the mean energy of the middle 80% of its filled states, over all its element's atoms, and its marks are the means around their 10% and 90% points. Its count includes its share of the bonds, so a formally empty shell has one too.", "Energies are from the Fermi level, and states are counted down to −17 eV. A shell may have gaps between its marks, so its centre is a mean and needn't be a level. Weight in a distant band can pull a mark far out, and the centre too.", "Densities of states are of both spins, and are converged to about 5%, except beside narrow peaks and in dips. Those at the Fermi level are averaged over about 0.1 eV, so beside a steep edge they take in its tail.", "The rest of the states lies in shells that aren't named, such as most elements' outer s, or in no orbital, as between the atoms. Most metals' empty p shells aren't projected on, so their neighbours' counts and shares take in part of that weight.", "These states are calculated without spin–orbit coupling, which would split Se 4p and Ta 5d."], "structure": {"cell": {"a": 7.414, "c": 19.007}, "sites": [["Zr", "9d", 0.5, 0, 0.5], ["Ta", "3b", 0, 0, 0.5], ["Se", "6c", 0, 0, 0.2513], ["Se", "18h", 0.1611, 0.8389, 0.5834]], "relaxed_in": "r²SCAN+rVV10", "starting_structure": "a calculated one from the Alexandria database"}, "values": {"filled_shells": {"Zr 4d": {"electrons_per_atom": 2.7, "centre_eV": null, "lower_mark_eV": null, "upper_mark_eV": -1.6}, "Ta 5d": {"electrons_per_atom": 3.6, "centre_eV": null, "lower_mark_eV": null, "upper_mark_eV": -1.2}, "Se 4p": {"electrons_per_atom": 4.5, "centre_eV": -3.3, "lower_mark_eV": -5.0, "upper_mark_eV": -1.7}}, "states_at_the_fermi_level_per_eV_per_atom": 0.34, "mean_states_per_eV_per_atom_in_ranges_from_the_fermi_level": {"−1.5 to 0 eV": 0.18, "−0.3 to 0 eV": 0.24, "0 to 0.3 eV": 0.39, "0 to 1.5 eV": 0.55}, "shares_at_the_fermi_level_percent": {"Zr 4d": 40, "Ta 5d": 34, "Se 4p": 21, "the rest": 6}, "states_at_the_fermi_level_per_eV_per_atom_of_its_element": {"Zr 4d": 0.54, "Ta 5d": 1.39, "Se 4p": 0.11}}, "ground_state": {"method": "r²SCAN+rVV10", "program": "our DFT code", "energy_above_hull_meV_per_atom": 37, "magnetic_order": "none"}, "notes_on_the_results": {"notes": ["Part of Zr 4d lies far down, among the s bands, which pull its lower mark down to −9.7 eV, and can pull its centre too, which comes out at −3.70 eV, so neither is given as a value.", "Part of Ta 5d lies far down, among the s bands, which pull its lower mark down to −9.2 eV, and can pull its centre too, which comes out at −3.88 eV, so neither is given as a value.", "Within 1.5 eV of the Fermi level the density of states, per eV and atom and averaged over about 0.1 eV, is highest (0.91) at +0.70 eV. It stays above half of that from +0.43 to +0.93 eV. Within 1.5 eV of the Fermi level it is lowest (0.007) at −0.55 eV."]}, "run_times": {"this_property": ["Our DFT code, r²SCAN+rVV10 single point with density of states (12 atoms, 6×6×6 k-mesh, 11×11×11 k-mesh for the density of states): 35 s on 16 vCPUs (Intel Xeon)."]}}